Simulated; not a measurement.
{"formula": "La2NiO3F2", "space_group": "Cccm", "property": "pair of antisites", "of": {"defect": "La and Ni on each other's sites", "ends_as": "another defect, in which an exchanged atom lies far from the site that it was given", "charge": 0}, "method": {"name": "r²SCAN+U (U = 2.4 eV on Ni) supercell, relaxed in a fixed cell", "program": "dft", "known_error": "It wasn't checked against measurement; in our tests larger cells changed it by up to 0.52 eV, and may change it by more where the two atoms aren't neighbours or leave their sites."}, "notes": ["Two nearby atoms of unlike elements, from among La and Ni, were exchanged in an antiferromagnetic supercell of 96 atoms that repeats every 11.3 Å, and all atoms were relaxed in the fixed cell.", "Only the neutral defect was calculated, though in a crystal with a gap a charged one may cost less.", "The remaining notes are on the crystal's structure and ground state.", "In our tests on oxides of divalent Mn or Ni, the gap in r²SCAN with a U was mostly too narrow, by up to 1.8 eV.", "r²SCAN+U can choose the wrong magnetic order, or give one to a crystal that really has none."], "caution": "Some of these results are doubtful; see the notes after them.", "structure": {"cell": {"a": 5.802, "b": 12.98, "c": 5.65}, "sites": [["La", "8l", 0.2153, 0.8912, 0], ["Ni", "4e", 0.25, 0.25, 0], ["O", "4a", 0, 0, 0.25], ["O", "8h", 0, 0.2265, 0.25], ["F", "8l", 0.1381, 0.4094, 0]], "relaxed_in": "r²SCAN+U (U = 2.4 eV on Ni)", "starting_structure": "a calculated one from the Open Quantum Materials Database"}, "values": {"energy_to_exchange_two_nearby_atoms_eV": 3.05}, "ground_state": {"method": "r²SCAN+U", "program": "dft", "energy_above_hull_meV_per_atom": 108, "magnetic_order": "antiferromagnetic"}, "notes_on_the_results": {"notes": ["Those differ slightly, which adds to the error of any difference between the runs, and can by itself fail a check.", "The cheapest pair is La–Ni (3.37 Å), whose exchange takes 3.05 eV.", "The exchanged Ni ends 1.1 Å from the site that it was given, so the energy is that of what the swap turns into, and not of a plain pair of antisites. The distances that shorten by 0.4 Å or more, to under 3.6 Å, are 2 La–Ni from 3.77 to 3.18 Å, 1 La–Ni from 3.77 to 3.36 Å, 1 Ni–O from 2.36 to 1.95 Å, 1 Ni–Ni from 3.26 to 2.60 Å, 1 La–O from 3.82 to 3.01 Å, 1 F–Ni from 3.36 to 2.26 Å and 5 more, which may include new bonds. In all, 1 Ni, 1 La and 1 F move by 0.6 to 1.1 Å.", "The exchanged atoms' moments: Ni −1.6 μB, against −1.7 on its own site. Each is counted in a sphere whose size follows the atom's shortest bond, so part of a change can come from that. The crystal's gap in r²SCAN+U is 3.24 eV, and the swap leaves 1.0 empty states in it, about 2.5 eV above the valence band. Its filled levels lie up to about 0.2 eV above the valence band.", "With a U, electrons can settle in several states. Those beside the swap weren't fully searched, and no start moved an electron between atoms, so a lower state may have been missed.", "The swap is set against the supercell relaxed without it, which lies 0.06 eV under the undistorted crystal. A learned potential (PET-OMat) gave DFT its first guesses, and found no other low minimum by pushing the atoms around this pair, leaving aside any in which it goes back. Also relaxed: La–Ni (3.60 Å) from a pushed guess, 0.21 eV higher; La–Ni (3.60 Å) from its first guess, 0.26 eV higher; La–Ni (3.26 Å), 1.28 eV higher."]}, "run_times": {"this_property": ["The learned potential PET-OMat, relaxations of a supercell with an antisite pair (96 atoms, 3 defect positions): 70 s on 16 vCPUs (AMD EPYC).", "r²SCAN+U relaxation in a fixed cell, 4 runs (96 atoms, 8 k-points, spin-polarised): from 1.7 min (5 steps) to 6.2 min (6 steps) on 16 vCPUs, summing to 12 min.", "r²SCAN+U single point, 8 runs (spin-polarised): from 14 s (16 atoms, 96 k-points) to 3.9 min (96 atoms, 16 k-points) on 16 vCPUs (Intel Xeon), summing to 17 min.", "r²SCAN+U single point (16 atoms, 48 k-points, spin-polarised): 18 s on 4 vCPUs (Intel Xeon).", "r²SCAN+U relaxation in a fixed cell (96 atoms, 8 k-points, spin-polarised, 7 steps): 23 min on 16 vCPUs (Intel Xeon).", "Together these used 14 vCPU-hours.", "Its runs, timed or not, include those on the perfect crystal."]}}